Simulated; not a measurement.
{"formula": "Pd6ZnAl", "space_group": "Cmmm", "property": "plasma frequency and Fermi velocity", "method": {"name": "r²SCAN", "program": "The DFT code and BoltzTraP2 26.3.1", "known_error": "In our tests on 28 metals, its plasma frequencies missed the measured ones by 13% in the median and were mostly too high, most of all in the magnets Fe and FeSn, at 1.7 and 2.6 times the measured."}, "notes": ["BoltzTraP2 interpolated the bands from 728 irreducible k-points. The sums over the Fermi surface are at 300 K, without spin–orbit coupling. The plasma frequency is Drude's, unscreened. All electrons are taken to have one mean free path λ, which isn't calculated. Correlations that make electrons heavier are left out."], "structure": {"cell": {"a": 7.463, "b": 7.567, "c": 4.137}, "sites": [["Pd", "4e", 0.25, 0.25, 0], ["Pd", "4h", 0.3075, 0, 0.5], ["Pd", "4j", 0, 0.1949, 0.5], ["Zn", "2a", 0, 0, 0], ["Al", "2b", 0.5, 0, 0]], "relaxed_in": "r²SCAN", "starting_structure": "a calculated one from the Alexandria database"}, "values": {"plasma_frequency_eV": 4.02, "rms_fermi_velocity_1e5_m_per_s": 4.17, "resistivity_times_mean_free_path_1e-16_ohm_m2": 14.5, "lowest_plasma_frequency_eV": 3.66, "highest_plasma_frequency_eV": 4.54, "resistivity_times_mean_free_path_along_best_axis_1e-16_ohm_m2": 13.4, "resistivity_times_mean_free_path_along_worst_axis_1e-16_ohm_m2": 15.7}, "ground_state": {"method": "r²SCAN", "program": "dft", "energy_above_hull_meV_per_atom": 38, "magnetic_order": "none"}, "notes_on_the_results": {"notes": ["The plasma frequency is 4.54 eV along c, 3.82 along a and 3.66 along b, with a root mean square of 4.02. On their own k-mesh, these sums have 0.52 states per eV and atom at the Fermi level.", "The resistivity times λ is 13.4 × 10⁻¹⁶ Ω m² along c, 14.7 along a and 15.7 along b, with a harmonic mean of 14.5."]}, "run_times": {"this_property": ["r²SCAN single point with band energies (8 atoms, 360 k-points, bands at 124 k-points): 21 s on 4 vCPUs (AMD EPYC).", "r²SCAN single point with band energies, 4 runs (8 atoms, 360 k-points): from 8 s (bands at 285 k-points) to 16 s (bands at 320 k-points) on 16 vCPUs (AMD EPYC), summing to 50 s.", "BoltzTraP2, band interpolation and Boltzmann transport, 3 runs (8 atoms, 7 bands): from 8 s (728 irreducible k-points) to 10 s (285 irreducible k-points) on 4 vCPUs (AMD EPYC), summing to 27 s.", "Together these used 17 vCPU-minutes."]}}